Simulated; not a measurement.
{"formula": "La2Y3Pt4", "space_group": "P2_1/c", "property": "electric field gradients and quadrupole couplings", "method": {"name": "r²SCAN", "program": "dft", "known_error": "These runs use's own PAW data, which differ from the ground state's."}, "notes": ["The gradients are for atoms at rest. Vzz is the tensor's principal value of largest size. A coupling is the size of eQVzz/h, for the isotope's tabulated quadrupole moment Q (Stone, IAEA, INDC(NDS)-0833, 2021). A site's number counts its element's sites in the structure's order.", "Spin–orbit coupling is left out, which can move the gradients at and beside Pt. In our tests it moved some heavy elements' by next to nothing, and Bi's in Bi₂Se₃ by over half."], "caution": "Some of these results are doubtful; see the notes after them.", "values": {"sites": {"La": {"Vzz_1e21_V_per_m2": 7.1, "asymmetry": 0.15, "isotope": "139La", "quadrupole_coupling_size_MHz": 35.4, "highest_NQR_line_MHz": 7.56}, "Y1": {"Vzz_1e21_V_per_m2": 2.85, "asymmetry": 0.91}, "Y2": {"Vzz_1e21_V_per_m2": 2.26, "asymmetry": 0.87}, "Pt1": {"Vzz_1e21_V_per_m2": -19.6, "asymmetry": 0.74, "Vzz_axis": "at 24° to its shortest bond (to Pt)"}, "Pt2": {"Vzz_1e21_V_per_m2": -25.2, "asymmetry": 0.38, "Vzz_axis": "at 56° to its shortest bond (to Y)"}}}, "structure": {"cell": {"a": 7.62, "b": 7.651, "c": 8.024, "beta": 108.97}, "sites": [["La", "4e", 0.3013, 0.1769, 0.4104], ["Y", "2a", 0, 0, 0], ["Y", "4e", 0.2549, 0.6634, 0.2505], ["Pt", "4e", 0.0012, 0.1341, 0.6255], ["Pt", "4e", 0.4063, 0.5387, 0.6311]], "relaxed_in": "r²SCAN", "starting_structure": "a calculated one from the Alexandria database"}, "ground_state": {"method": "r²SCAN", "program": "dft", "energy_above_hull_meV_per_atom": 0, "magnetic_order": "none"}, "notes_on_the_results": {"notes": ["By Löwdin's projections in the DFT code, Pt1's d orbitals hold 9.04 electrons, and dxy + dx²−y² − (dxz + dyz)/2 − dz² is +0.02, with z along the axis of Vzz; Pt2's d orbitals hold 9.04 electrons, and dxy + dx²−y² − (dxz + dyz)/2 − dz² is +0.01, with z along the axis of Vzz. These counts move charge from anions to cations, so they compare only between sites with like neighbours, and to about 0.03 electron. A positive imbalance makes Vzz more positive, but uneven p orbitals, which aren't counted, often outweigh it.", "The gradient at Pt1 and Pt2 is what is left of large parts that cancel.", "At La, Y1 and Y2, a coarser mesh of k-points may change the gradient by up to a quarter, or by 0.04 × 10²¹ V/m² where it is small.", "We haven't compared a gradient at Pt1 and Pt2 with measurement, so the known error doesn't cover it.", "Where the asymmetry is near 1, Vzz's sign and axis say little."]}, "run_times": {"this_property": ["r²SCAN single point with electric field gradients (18 atoms, 490 k-points): 2.7 min on 16 vCPUs (Intel Xeon).", "r²SCAN single point with electric field gradients on a coarser k-mesh as a check (18 atoms, 252 k-points): 4.4 min on 4 vCPUs (Intel Xeon).", "r²SCAN single point (18 atoms, 252 k-points): 48 s on 16 vCPUs (AMD EPYC).", "Together these used 74 vCPU-minutes."]}}